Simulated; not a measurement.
{"formula": "Ca2Ag2BiSb", "space_group": "Pm", "property": "band gap", "method": {"name": "HSE06, without phonons or spin–orbit coupling, but for the values that name the coupling", "program": "dft", "known_error": "In our tests on 80 compounds of Cu or Ag, HSE06 missed the measured gap by 0.35 eV on average, and was usually too narrow."}, "notes": ["The change that spin–orbit coupling makes to the gap is from HSE06 made self-consistent with it."], "caution": "Some of these results are doubtful; see the notes after them.", "structure": {"cell": {"a": 11.813, "b": 4.823, "c": 11.813, "beta": 109.46}, "sites": [["Ca", "1a", 0, 0, 0], ["Ca", "1a", 0.2461, 0, 0.7433], ["Ca", "1a", 0.4956, 0, 0.4958], ["Ca", "1a", 0.7438, 0, 0.2469], ["Ca", "1b", 0.1212, 0.5, 0.3713], ["Ca", "1b", 0.3733, 0.5, 0.1211], ["Ca", "1b", 0.6187, 0.5, 0.8687], ["Ca", "1b", 0.8722, 0.5, 0.6248], ["Ag", "1a", 0.0015, 0, 0.7524], ["Ag", "1a", 0.2491, 0, 0.4944], ["Ag", "1a", 0.4952, 0, 0.2498], ["Ag", "1a", 0.7467, 0, 0.9963], ["Ag", "1b", 0.1273, 0.5, 0.1229], ["Ag", "1b", 0.3659, 0.5, 0.8663], ["Ag", "1b", 0.6173, 0.5, 0.6166], ["Ag", "1b", 0.8667, 0.5, 0.3727], ["Bi", "1a", 0.4951, 0, 0.9955], ["Bi", "1a", 0.7463, 0, 0.7459], ["Bi", "1a", 0.9963, 0, 0.4974], ["Bi", "1b", 0.8723, 0.5, 0.1222], ["Sb", "1a", 0.2475, 0, 0.2468], ["Sb", "1b", 0.1222, 0.5, 0.8729], ["Sb", "1b", 0.3704, 0.5, 0.6196], ["Sb", "1b", 0.62, 0.5, 0.3712]], "relaxed_in": "r²SCAN+rVV10", "starting_structure": "a calculated one from the Open Quantum Materials Database"}, "values": {"band_gap_eV": 0.16, "gap_type": "direct", "valence_top_at": "Γ", "conduction_bottom_at": "Γ", "least_direct_gap_eV": 0.16, "band_gap_with_spin_orbit_eV": 0.0}, "ground_state": {"method": "r²SCAN+rVV10", "program": "dft", "energy_above_hull_meV_per_atom": 51, "band_gap_eV": 0.0, "band_gap_with_spin_orbit_eV": 0.0, "magnetic_order": "none"}, "notes_on_the_results": {"notes": ["With the coupling, any gap is under 0.05 eV.", "The remaining notes are on the crystal's structure and ground state.", "The ground state's bands, in r²SCAN+rVV10, touch or overlap only slightly, and that functional can close a real gap.", "Spin–orbit coupling takes the ground state's density of states at the Fermi level from 0.00 to 0.02 per eV per atom."]}, "run_times": {"this_property": ["HSE06 single point with band energies, 8 runs (24 atoms): from 57 s (18 k-points, bands at 3 k-points) to 4.0 min (30 k-points, bands at 5 k-points) on 32 vCPUs (Intel Xeon), summing to 17 min.", "HSE06 single point with band energies, 4 runs (24 atoms, 8 k-points): from 48 s (bands at 1 k-point) to 3.1 min (bands at 7 k-points) on 16 vCPUs (Intel Xeon), summing to 7.0 min.", "HSE06+SOC single point with band energies (24 atoms, 18 k-points, bands at 1 k-point): 14 min on 16 vCPUs (Intel Xeon).", "Together these used 15 vCPU-hours."]}}